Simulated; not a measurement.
{"formula": "Ni2Mn3O8", "space_group": "Pmn2_1", "property": "magnetic ground state among collinear orders", "method": {"name": "r²SCAN+U (U = 2.4 eV on Ni and 1.7 eV on Mn)", "program": "dft", "known_error": "On oxides and halides with a U in our tests, it told rightly whether a magnet has a net moment or is an antiferromagnet in 158 of 184, missed measured ordered moments by 0.3 μB on average, and gave an order to 10 of 11 that really have none. Its competing phases and elements may have used any of our builds. Put on one zero, their energies agreed within 0.13 meV per atom in nine of ten, but about one magnetic run in fifty ended in another state."}, "notes": ["The moments are spins alone, and a site's is that within a sphere whose radius is about 0.4 of its atom's shortest bond.", "A label such as Ni1 counts that element's sites, in the structure's order.", "In our tests on oxides, the gap in r²SCAN with a U missed measured ones by 0.5 eV on average, and was about as often too wide as too narrow."], "caution": "Some of these results are doubtful; see the notes after them.", "structure": {"cell": {"a": 5.698, "b": 4.888, "c": 9.315}, "sites": [["Ni", "2a", 0, 0.1868, 0], ["Ni", "2a", 0, 0.2104, 0.4096], ["Mn", "2a", 0, 0.7948, 0.7204], ["Mn", "4b", 0.2397, 0.6973, 0.2159], ["O", "2a", 0, 0.1227, 0.6129], ["O", "2a", 0, 0.4626, 0.8256], ["O", "2a", 0, 0.563, 0.3257], ["O", "2a", 0, 0.8381, 0.1065], ["O", "4b", 0.2263, -0.012, 0.8377], ["O", "4b", 0.235, 0.6244, 0.6099]], "relaxed_in": "r²SCAN+U (U = 2.4 eV on Ni and 1.7 eV on Mn)", "starting_structure": "a guess, made by putting other elements into another crystal's structure, and relaxing or resizing it with learned potentials"}, "values": {"magnetic_order": "ferrimagnetic", "kind_of_order_is_decided_in_this_method": true, "net_moment_μB_per_formula_unit": 5.0, "magnetisation_T": 0.45, "site_moments_μB": {"Ni1": -1.68, "Ni2": -1.64, "Mn1": 2.61, "Mn2": 2.53, "O1": -0.05, "O2": -0.04, "O3": -0.05, "O5": -0.11}, "list_of_orders": [{"order": "the ground state's order (spins opposed in none of the Mn1–Mn2 pairs at 2.83 Å, all of the Mn2–Ni1 pairs at 3.07 Å, all of the Mn2–Ni2 pairs at 3.29 Å, all of the Mn1–Ni2 pairs at 3.52 Å and all of the Mn1–Ni1 pairs at 3.98 Å)", "energy_meV_per_magnetic_atom": -40}, {"order": "spins opposed in none of the Mn1–Mn2 pairs at 2.83 Å, none of the Mn2–Ni1 pairs at 3.07 Å, half of the Mn2–Ni2 pairs at 3.29 Å, none of the Mn1–Ni2 pairs at 3.52 Å and none of the Mn1–Ni1 pairs at 3.98 Å", "energy_meV_per_magnetic_atom": -39}, {"order": "spins opposed in none of the Mn1–Mn2 pairs at 2.83 Å, half of the Mn2–Ni1 pairs at 3.07 Å, all of the Mn2–Ni2 pairs at 3.29 Å, all of the Mn1–Ni2 pairs at 3.52 Å and half of the Mn1–Ni1 pairs at 3.98 Å", "energy_meV_per_magnetic_atom": -37}, {"order": "parallel spins", "energy_meV_per_magnetic_atom": 0}]}, "ground_state": {"method": "r²SCAN+U", "program": "dft", "energy_above_hull_meV_per_atom": 35}, "notes_on_the_results": {"notes": ["By their coarse meshes of k-points, the list's energies can be several meV off.", "Another structure of this formula, one from OQMD in space group C2/m, lies 6 meV per atom below the crystal.", "Spins are parallel out to 2.97 Å, and opposed in all of the Mn2–Ni1 pairs at 3.09 Å and in all of the Mn1–Ni1 pairs at 3.23 Å. The pairs that O bridges at over 140° are Mn–O–Ni at 3.95 Å (161°), all opposed.", "This is the lowest state found from 74 collinear starts. The list's distances and energies, per Ni or Mn atom, are from rougher runs with fewer k-points, on the structure relaxed from parallel spins. With the two compared states relaxed and with the full k-points, this state lies 45 meV per Ni or Mn atom below parallel spins. The list leaves out further states, from −34 up.", "The electrons with a U may settle in several states, and this is the lowest that a search found in this cell."]}}